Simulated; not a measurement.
{"formula": "Ni2Ir", "space_group": "Cm", "property": "orbital make-up of the electronic states", "method": {"name": "r²SCAN, with Löwdin's projections of the states", "program": "our DFT code", "known_error": "In our tests on 61 crystals, our DFT code and VASP agreed within 0.05 eV on a centre and 1 point on a share nine times in ten, but another choice of orbitals often changes a share by 10 to 60% of itself, and typically moves a centre by 0.1 eV, or by 0.3 for an early metal's d and 0.7 for a metal's p."}, "notes": ["Our DFT code projects the states on free atoms' orbitals, made orthogonal by Löwdin's method, and our own script averages over energy, so counts and shares are approximate.", "A shell's centre is the mean energy of the middle 80% of its filled states, over all its element's atoms, and its marks are the means around their 10% and 90% points. Its count includes its share of the bonds, so a formally empty shell has one too.", "Energies are from the Fermi level, and states are counted down to −12 eV. A shell may have gaps between its marks, so its centre is a mean and needn't be a level. Weight in a distant band can pull a mark far out, and the centre too.", "Densities of states are of both spins, and are converged to about 5%, except beside narrow peaks and in dips. Those at the Fermi level are averaged over about 0.1 eV, so beside a steep edge they take in its tail.", "The rest of the states lies in shells that aren't named, such as most elements' outer s, or in no orbital, as between the atoms. Most metals' empty p shells aren't projected on, so their neighbours' counts and shares take in part of that weight.", "These states are calculated without spin–orbit coupling, which would split Ir 5d.", "The remaining notes are on the crystal's structure and ground state.", "r²SCAN can give a metal moments that are too large, or that the real one lacks, and can choose the wrong order."], "values": {"filled_shells": {"Ni 3d": {"electrons_per_atom": 8.7, "centre_eV": -2.27, "lower_mark_eV": -4.4, "upper_mark_eV": -0.6}, "Ir 5d": {"electrons_per_atom": 8.0, "centre_eV": -3.79, "lower_mark_eV": -6.3, "upper_mark_eV": -0.8}}, "states_at_the_fermi_level_per_eV_per_atom": 1.14, "mean_states_per_eV_per_atom_in_ranges_from_the_fermi_level": {"−1.5 to 0 eV": 1.57, "−0.3 to 0 eV": 1.25, "0 to 0.3 eV": 1.12, "0 to 1.5 eV": 0.77}, "shares_at_the_fermi_level_percent": {"Ni 3d": 73, "Ir 5d": 22, "the rest": 6}, "states_at_the_fermi_level_per_eV_per_atom_of_its_element": {"Ni 3d": 1.25, "Ir 5d": 0.74}}, "structure": {"cell": {"a": 9.392, "b": 2.632, "c": 6.056, "beta": 104.7}, "sites": [["Ni", "2a", 0, 0, 0], ["Ni", "2a", 0.0542, 0, 0.6141], ["Ni", "2a", 0.3353, 0, 0.6705], ["Ni", "2a", 0.6674, 0, 0.3463], ["Ir", "2a", 0.3896, 0, 0.2846], ["Ir", "2a", 0.7194, 0, 0.9409]], "relaxed_in": "r²SCAN", "starting_structure": "a calculated one from the Alexandria database"}, "ground_state": {"method": "r²SCAN", "program": "our DFT code", "energy_above_hull_meV_per_atom": 61, "magnetic_order": "ferromagnetic"}, "notes_on_the_results": {"notes": ["Within 1.5 eV of the Fermi level the density of states, per eV and atom and averaged over about 0.1 eV, is highest (2.35) at the lower end of that range. Within 1.5 eV of the Fermi level it is lowest (0.35) at the upper end of that range.", "The remaining notes are on the crystal's structure and ground state.", "Another structure of this formula, one from Alexandria in space group Cmcm, lies 14 meV per atom below the crystal."]}, "run_times": {"this_property": ["Our DFT code, r²SCAN single point with density of states (6 atoms, 1,176 k-points, 7,436-point k-mesh for the density of states, spin-polarised): 2.9 min on 16 vCPUs (AMD EPYC)."]}}